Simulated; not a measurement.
{"formula": "MgPd12In3", "space_group": "P4/mmm", "property": "plasma frequency and Fermi velocity", "method": {"name": "r²SCAN", "program": "The DFT code and BoltzTraP2 26.3.1", "known_error": "In our tests on 28 metals, its plasma frequencies missed the measured ones by 13% in the median and were mostly too high, most of all in the magnets Fe and FeSn, at 1.7 and 2.6 times the measured."}, "notes": ["BoltzTraP2 interpolated the bands from 3570 irreducible k-points. The sums over the Fermi surface are at 300 K, without spin–orbit coupling. The plasma frequency is Drude's, unscreened. All electrons are taken to have one mean free path λ, which isn't calculated. Correlations that make electrons heavier are left out."], "values": {"plasma_frequency_eV": 4.47, "rms_fermi_velocity_1e5_m_per_s": 3.98, "resistivity_times_mean_free_path_1e-16_ohm_m2": 11.8, "lowest_plasma_frequency_eV": 3.8, "highest_plasma_frequency_eV": 4.76, "resistivity_times_mean_free_path_along_best_axis_1e-16_ohm_m2": 10.4, "resistivity_times_mean_free_path_along_worst_axis_1e-16_ohm_m2": 16.3}, "structure": {"cell": {"a": 3.989, "c": 15.871}, "sites": [["Mg", "1a", 0, 0, 0], ["Pd", "1c", 0.5, 0.5, 0], ["Pd", "1d", 0.5, 0.5, 0.5], ["Pd", "2h", 0.5, 0.5, 0.2472], ["Pd", "4i", 0, 0.5, 0.1217], ["Pd", "4i", 0, 0.5, 0.3735], ["In", "1b", 0, 0, 0.5], ["In", "2g", 0, 0, 0.2473]], "relaxed_in": "r²SCAN", "starting_structure": "a calculated one from the Alexandria database"}, "ground_state": {"method": "r²SCAN", "program": "dft", "energy_above_hull_meV_per_atom": 28, "magnetic_order": "none"}, "notes_on_the_results": {"notes": ["The plasma frequency is 4.76 eV in the ab plane and 3.80 along c, with a root mean square of 4.47. On their own k-mesh, these sums have 0.76 states per eV and atom at the Fermi level.", "The resistivity times λ is 10.4 × 10⁻¹⁶ Ω m² in the ab plane and 16.3 along c, with a harmonic mean of 11.8."]}, "run_times": {"this_property": ["r²SCAN single point with band energies, 18 runs (16 atoms, 196 k-points): from 12 s (bands at 40 k-points) to 80 s (bands at 320 k-points) on 16 vCPUs, summing to 10 min.", "BoltzTraP2, band interpolation and Boltzmann transport, 5 runs (16 atoms): from 6 s (14 bands, 40 irreducible k-points) to 17 s (14 bands, 1,309 irreducible k-points) on 4 vCPUs (AMD EPYC), summing to 46 s.", "BoltzTraP2, band interpolation and Boltzmann transport (16 atoms, 14 bands, 3,570 irreducible k-points): 1.9 min on 32 vCPUs (AMD EPYC).", "Together these used 3.9 vCPU-hours."]}}